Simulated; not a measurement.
{"formula": "BaMg2In3", "space_group": "P6_3/mmc", "property": "orbital make-up of the electronic states", "method": {"name": "r²SCAN, with Löwdin's projections of the states", "program": "our DFT code", "known_error": "In our tests on 61 crystals, our DFT code and VASP agreed within 0.05 eV on a centre and 1 point on a share nine times in ten, but another choice of orbitals often changes a share by 10 to 60% of itself, and typically moves a centre by 0.1 eV, or by 0.3 for an early metal's d and 0.7 for a metal's p."}, "notes": ["Our DFT code projects the states on free atoms' orbitals, made orthogonal by Löwdin's method, and our own script averages over energy, so counts and shares are approximate.", "A shell's centre is the mean energy of the middle 80% of its filled states, over all its element's atoms, and its marks are the means around their 10% and 90% points. Its count includes its share of the bonds, so a formally empty shell has one too.", "Energies are from the Fermi level, and states are counted down to −17 eV. A shell may have gaps between its marks, so its centre is a mean and needn't be a level. Weight in a distant band can pull a mark far out, and the centre too.", "Densities of states are of both spins, and are converged to about 5%, except beside narrow peaks and in dips. Those at the Fermi level are averaged over about 0.1 eV, so beside a steep edge they take in its tail.", "The rest of the states lies in shells that aren't named, such as most elements' outer s, or in no orbital, as between the atoms. Most metals' empty p shells aren't projected on, so their neighbours' counts and shares take in part of that weight.", "The empty d shell of Ba is projected on for the shares, and not for the counts.", "The d shell of Ba is wide enough to take in part of the neighbours' states, so its weight at the Fermi level can be too high.", "These states are calculated without spin–orbit coupling, which would split Ba 5p and In 5p."], "values": {"filled_shells": {"Ba 5p": {"electrons_per_atom": 6.0, "centre_eV": -13.92, "lower_mark_eV": -14.1, "upper_mark_eV": -13.8}, "In 5s": {"electrons_per_atom": 1.6, "centre_eV": -5.15, "lower_mark_eV": -7.6, "upper_mark_eV": -1.7}, "In 5p": {"electrons_per_atom": 2.7, "centre_eV": -2.18, "lower_mark_eV": -6.1, "upper_mark_eV": -0.4}}, "states_at_the_fermi_level_per_eV_per_atom": 0.54, "mean_states_per_eV_per_atom_in_ranges_from_the_fermi_level": {"−1.5 to 0 eV": 0.51, "−0.3 to 0 eV": 0.54, "0 to 0.3 eV": 0.51, "0 to 1.5 eV": 0.44}, "shares_at_the_fermi_level_percent": {"In 5p": 60, "Ba 5d": 20, "In 5s": 9, "the rest": 12}, "states_at_the_fermi_level_per_eV_per_atom_of_its_element": {"Ba 5d": 0.63, "In 5s": 0.093, "In 5p": 0.64}}, "structure": {"cell": {"a": 4.981, "c": 16.317}, "sites": [["Ba", "2b", 0, 0, 0.25], ["Mg", "4f", "1/3", "2/3", 0.0735], ["In", "2a", 0, 0, 0], ["In", "4f", "1/3", "2/3", 0.6196]], "relaxed_in": "r²SCAN", "starting_structure": "a calculated one from the Alexandria database"}, "ground_state": {"method": "r²SCAN", "program": "our DFT code", "energy_above_hull_meV_per_atom": 120, "magnetic_order": "none"}, "notes_on_the_results": {"notes": ["Within 1.5 eV of the Fermi level the density of states, per eV and atom and averaged over about 0.1 eV, is highest (0.63) at −1.00 eV. Within 1.5 eV of the Fermi level it is lowest (0.34) at +1.05 eV."]}, "run_times": {"this_property": ["Our DFT code, r²SCAN single point with density of states, 2 runs (12 atoms, 192 k-points, 900-point k-mesh for the density of states): 10 to 41 s each on 16 vCPUs.", "Of these, the runs added for the analysis of the shells (methods run: r²SCAN) used 2.7 vCPU-minutes.", "Of these, the runs added for the analysis of the Fermi level (methods run: r²SCAN) used 11 vCPU-minutes.", "A calculation may also rest on runs that weren't added for it."]}}